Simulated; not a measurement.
{"formula": "CePu2N4", "space_group": "Fd-3m", "property": "magnetic ordering temperature, exchange couplings and magnons", "method": {"name": "r²SCAN fit to collinear orders' energies, with a classical Monte Carlo", "program": "The DFT code and UppASD 6.0.2", "known_error": "Our tests had too few crystals with such spins to give its error."}, "notes": ["These values belong to the calculated collinear order, which may well not be the real one, and another order would have others.", "The couplings are from the energies of collinear orders, with the relaxed crystal held. 10 runs were made, in cells of up to 28 atoms. The k-meshes have 36 to 125 points.", "The Curie–Weiss temperature is much rougher than an ordering temperature, and can have the wrong sign where couplings compete.", "With the same couplings, quantum spins S would have mean-field and Curie–Weiss temperatures (S + 1)/S times as large as these classical ones.", "The remaining notes are on the crystal's structure and ground state.", "A partly filled 5f shell has several states in r²SCAN, and a calculation can end in one that is up to 0.1 eV per atom above the lowest, with another gap and another ranking of the magnetic orders.", "r²SCAN puts the filled 5f levels of plutonium too high and the empty ones too low, so the real gap may be much wider than r²SCAN's.", "The ground state's two gaps alone don't show whether spin–orbit coupling has inverted the bands.", "r²SCAN can choose the wrong magnetic order, or give one to a crystal that really has none."], "caution": "Some of these results are doubtful; see the notes after them.", "structure": {"origin_choice": 2, "cell": {"a": 9.751}, "sites": [["Ce", "8a", 0.125, 0.125, 0.125], ["Pu", "16d", 0.5, 0.5, 0.5], ["N", "32e", 0.2612, 0.2612, 0.2612]], "relaxed_in": "r²SCAN", "starting_structure": "a calculated one from the Alexandria database"}, "values": {"neel_temperature_K": null}, "ground_state": {"method": "r²SCAN", "program": "dft", "energy_above_hull_meV_per_atom": 46, "magnetic_order": "antiferromagnetic"}, "notes_on_the_results": {"notes": ["The fit is too poor for any of the figures below to be given as a value. Such a misfit comes from couplings of more than two spins, from orbitals that are filled differently in different orders, or from longer couplings than could be fitted.", "They are fitted to E = −Σ J e·e over pairs of unit vectors, so a positive J favours parallel spins. There are 4 couplings, out to 6.9 Å, which take in those of longer bonds. Of the couplings, 1 is too small to tell from none, and taken as none. The fit misses the energies by 18 meV per spin, where those energies span 140 meV per spin. The spins are Pu 4.0 μB, by the orders' net moments. Spin–orbit coupling is left out, and the functional describes the f moments of Pu badly, so what follows may be far from the truth.", "The chief couplings in meV, each with the first atom's number of such neighbours and how their spins lie: Pu–Pu −28.6 (6 at 3.45 Å, 67% opposed), +8.8 (12 at 5.97 Å, 33% opposed), +16.1 (6 at 6.90 Å, 67% opposed).", "All of one atom's couplings add up to: Pu +60.2 meV. In such a sum each counts as positive where it favours this order. In the model, parallel spins lie 15 meV per spin above this order, with the structure held.", "Cooled in UppASD, the model ends in another collinear order, 29 meV per spin below this order. That gain is 49.3% of the cooled state's energy. In that state the Pu–Pu pairs at 5.97 Å that are parallel in this order have a mean cosine of −0.50, and the Pu–Pu pairs at 6.90 Å that are opposed in this order have a mean cosine of +1.00. The gain is under twice what the fit misses its own energies by, so it doesn't show which state is really lower.", "In a classical Monte Carlo (UppASD) the cooled state orders at 211 K, against 460 K in mean field. That state isn't the collinear order that was calculated. The Curie–Weiss temperature is +117 K for these classical spins.", "The remaining notes are on the crystal's structure and ground state.", "The ground state's moments on plutonium are the spins alone, without the orbital moments that spin–orbit coupling brings. The real moments on plutonium, and their order, may be quite different, or they may vanish.", "Against the structure on which the magnetic orders were first compared, the lowest one's relaxation shifts atoms by up to 0.06 Å."]}, "run_times": {"this_property": ["r²SCAN single point, 6 runs (spin-polarised): from 86 s (14 atoms, 5×5×5 k-mesh) to 11 min (28 atoms, 36 k-points) on 4 vCPUs (Intel Xeon), summing to 26 min.", "r²SCAN single point, 4 runs (28 atoms, 49 k-points, spin-polarised): 75 s to 4.0 min each on 16 vCPUs (Intel Xeon), summing to 10 min.", "UppASD, classical Heisenberg Monte Carlo temperature scan with the model's ground state (8 spins and 96 couplings per cell, supercells of some thousands of spins): 34 s on 16 vCPUs (AMD EPYC).", "Together these used 4.7 vCPU-hours."]}}